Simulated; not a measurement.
{"formula": "GaPO4", "space_group": "C222_1", "property": "spin–orbit splittings at the band edges", "method": {"name": "r²SCAN with spin–orbit coupling", "program": "dft", "known_error": "In our tests on 11 semiconductors with no atom heavier than tellurium, r²SCAN's split-off energies were typically 5% under the measured ones (in Carrier and Wei, arXiv:cond-mat/0403409), while its gaps are usually too narrow, and its spin splittings have had only one test against measurement (Sakano et al., arXiv:1205.3005)."}, "notes": ["The bands, and so the gap, were made self-consistent with spin–orbit coupling, with no atom moved.", "The remaining notes are on the crystal's structure and ground state.", "A real form can lie above another if it is made at high pressure or temperature. DFT can also misrank two forms, as r²SCAN puts rutile above anatase, and hcp Co above bcc.", "The gap in r²SCAN is typically 20 to 30% too narrow, by our tests."], "caution": "The crystal's structure or ground state is in some doubt; see the notes after the results.", "values": {"r²SCAN_gap_without_the_coupling_eV": 5.36, "r²SCAN_gap_with_the_coupling_eV": 5.36, "valence_top_at": "Γ", "conduction_bottom_at": "Γ", "valence_spin_splitting_meV": 0, "valence_spin_splitting_coefficient_α_eV_Å": "under 0.05", "conduction_spin_splitting_meV": 0, "conduction_spin_splitting_coefficient_α_eV_Å": "under 0.05"}, "measured": ["Measured on GaPO4 (P3121): band gap 7.1 eV."], "structure": {"cell": {"a": 6.963, "b": 6.986, "c": 6.887}, "sites": [["Ga", "4a", 0.1842, 0, 0], ["P", "4b", 0, 0.3198, 0.25], ["O", "8c", 0.0272, 0.1984, 0.0664], ["O", "8c", 0.1773, 0.4463, 0.2827]], "relaxed_in": "r²SCAN", "starting_structure": "a measured one from the Crystallography Open Database"}, "ground_state": {"method": "r²SCAN", "program": "dft", "energy_above_hull_meV_per_atom": 8, "magnetic_order": "none"}, "notes_on_the_results": {"notes": ["Without the coupling, neither edge is a threefold level that lies clear of the other bands, so no split-off energy is given.", "Spins at the valence edge: the band's two branches lie within 1 meV of each other. Near Γ they have no splitting that is linear in k, or one with a coefficient under 0.05 eV Å.", "Spins at the conduction edge: the band's two branches lie within 1 meV of each other. Near Γ they have no splitting that is linear in k, or one with a coefficient under 0.05 eV Å.", "The remaining notes are on the crystal's structure and ground state.", "The crystal lies 8 meV per atom above another structure of this formula, a measured one (COD 1518035) in space group P3_121."]}, "run_times": {"this_property": ["r²SCAN+SOC single point with band energies (12 atoms, 72 k-points, with a search for the band edges over many further k-points): 24 s on 16 vCPUs (AMD EPYC)."]}}